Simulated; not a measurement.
{"formula": "CaSn(AsO4)2", "space_group": "C2/m", "property": "relaxed structure and formation energy", "method": {"name": "r²SCAN", "program": "dft", "known_error": "On oxides and halides in our tests, it missed measured formation enthalpies by 0.07 eV per atom and volumes by 1% on average. Its competing phases and elements may have used any of our builds. Put on one zero, their energies agreed within 0.13 meV per atom in nine of ten, but about one magnetic run in fifty ended in another state."}, "notes": ["A learned potential took the relaxation's first steps, and DFT finished it. No distortion of lower symmetry was looked for, except any that an order of spins or orbitals brings, so the crystal may be unstable against one.", "The values with spin–orbit coupling rest on a further run, with no atom moved. All the others leave it out.", "The hull is built from a list of measured and predicted phases of these elements, in the same method. Most of those were relaxed by a learned potential and then loosely by DFT, which in a few left the potential's cell as it was.", "A label such as O1 counts that element's sites, in the structure's order.", "Through its 6 O, Ca shares edges with 2 Sn, and corners with 6 As. Through its 6 O, Sn shares edges with 2 Ca, and corners with 6 As. Through its 4 O, As shares corners with 3 Ca and 3 Sn.", "Our list of phases has no other structure of this formula, so none was compared.", "The gap in r²SCAN is typically 20 to 30% too narrow, by our tests."], "values": {"formation_energy_eV_per_atom": -1.882, "energy_above_hull_meV_per_atom": 36, "cohesive_energy_eV_per_atom": 4.7, "band_gap_eV": 3.18, "gap_is_direct": false, "least_direct_gap_eV": 3.27, "density_g_per_cm3": 4.46, "volume_Å3_per_atom": 13.55, "magnetic_order": "none", "formation_energy_with_spin_orbit_eV_per_atom": -1.879, "band_gap_with_spin_orbit_eV": 3.18, "least_direct_gap_with_spin_orbit_eV": 3.28, "dimensions_of_bonding": 3, "is_polar": false, "nearest_neighbours_Å": {"As–O": 1.64, "Sn–O": 2.01, "Ca–O": 2.33}, "neighbours": {"Ca": "6 O (2 at 2.33 and 4 at 2.47 Å)", "Sn": "6 O (2 at 2.01 and 4 at 2.08 Å) [SnO₆ octahedron, angles 82 to 98°]", "As": "4 O (1 at 1.64, 1 at 1.69 and 2 at 1.72 Å) [AsO₄ tetrahedron, angles 105 to 121°]", "O1": "1 As at 1.69 Å and 1 Sn at 2.01 Å (As–O–Sn 130°)", "O2": "1 As at 1.64 Å and 1 Ca at 2.33 Å", "O3": "1 As at 1.72 Å, 1 Sn at 2.08 Å (As–O–Sn 129°) and 1 Ca at 2.47 Å"}, "shortest_distances_of_other_pairs_Å": {"Ca–Sn": 3.61}, "lowest_mixture_of_other_formulas": [{"formula": "CaAs2O6", "space_group": "P-31m", "share_of_atoms": 0.75, "formation_energy_eV_per_atom": -1.935, "structure_is_from": "the Materials Project"}, {"formula": "SnO2", "space_group": "P4_2/mnm", "share_of_atoms": 0.25, "formation_energy_eV_per_atom": -1.869, "structure_is_from": "the Materials Project"}], "energy_above_that_mixture_meV_per_atom": 36}, "structure": {"cell": {"a": 8.125, "b": 5.541, "c": 7.226, "beta": 91.38}, "sites": [["Ca", "2a", 0, 0, 0], ["Sn", "2c", 0, 0, 0.5], ["As", "4i", 0.3638, 0, 0.7288], ["O", "4i", 0.2466, 0, 0.5331], ["O", "4i", 0.2788, 0, 0.9328], ["O", "8j", 0.0157, 0.2465, 0.2842]], "relaxed_in": "r²SCAN", "before_relaxation": {"source": "a calculated one, made by putting other elements into a structure from the Materials Project or the Crystallography Open Database and relaxing it with the learned potential PET-OMat", "space_group": "C2/m", "cell": {"a": 8.261, "b": 5.632, "c": 7.35, "beta": 90.7}, "sites": [["Ca", "2a", 0, 0, 0], ["Sn", "2c", 0, 0, 0.5], ["As", "4i", 0.3607, 0, 0.7284], ["O", "4i", 0.2458, 0, 0.5314], ["O", "4i", 0.2746, 0, 0.9335], ["O", "8j", 0.018, 0.2454, 0.2832]]}}, "notes_on_the_results": {"notes": ["The formation energy is relative to fcc Ca, grey Sn, black As (not its usual form) and O₂ molecules.", "No moments survive from a start with parallel spins.", "The band gap is indirect, from the zone-boundary point k = (0, 0, 0.5) to Γ. The least direct gap lies at Γ. Here k is in the reciprocal axes of the conventional cell."]}, "run_times": {"relaxation_and_ground_state": ["The learned potential PET-MAD, first guess at the structure, which DFT may not use (12 atoms): 15 s on 4 vCPUs (AMD EPYC).", "r²SCAN single point, 3 runs (12 atoms): from 7 s (48 k-points) to 17 s (240 k-points) on 4 vCPUs (AMD EPYC), summing to 41 s.", "r²SCAN relaxation (12 atoms, 64 k-points, 6 steps): 16 s on 4 vCPUs (AMD EPYC).", "r²SCAN single point with band energies (12 atoms, 64 k-points, bands at 131 k-points): 8 s on 16 vCPUs (AMD EPYC).", "r²SCAN single point with band energies, 2 runs (12 atoms, 64 k-points): 7 s (bands at 10 k-points) and 10 s (bands at 40 k-points) on 4 vCPUs (AMD EPYC).", "r²SCAN+SOC single point with band energies (12 atoms, 48 k-points, bands at 11 k-points): 9 s on 16 vCPUs (AMD EPYC).", "Together these used 10 vCPU-minutes."]}}